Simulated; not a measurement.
{"formula": "Ag2NbO2(PO4)", "space_group": "C2/m", "property": "electric field gradients and quadrupole couplings", "method": {"name": "r²SCAN", "program": "dft", "known_error": "In our tests on 74 crystals, 83 quadrupole couplings of various elements lay typically 10% from the measured ones, and within 25% four times in five, though small ones can be far off."}, "notes": ["The gradients are for atoms at rest. Vzz is the tensor's principal value of largest size. A coupling is the size of eQVzz/h, for the isotope's tabulated quadrupole moment Q (Stone, IAEA, INDC(NDS)-0833, 2021). A site's number counts its element's sites in the structure's order.", "The remaining notes are on the crystal's structure and ground state.", "r²SCAN puts Cu's and Ag's filled d levels too high, so such a compound's gap is typically 0.8 to 1.5 eV too narrow, and can close."], "caution": "Some of these results are doubtful; see the notes after them.", "structure": {"cell": {"a": 12.91, "b": 6.504, "c": 6.356, "beta": 87.28}, "sites": [["Ag", "8j", 0.1365, 0.2451, 0.1145], ["Nb", "4i", 0.387, 0, 0.408], ["P", "4i", 0.1512, 0, 0.6567], ["O", "4i", 0.0993, 0, 0.8761], ["O", "4i", 0.2709, 0, 0.6669], ["O", "4i", 0.3067, 0, 0.1871], ["O", "4i", 0.4782, 0, 0.705], ["O", "8j", 0.119, 0.1912, 0.5318]], "relaxed_in": "r²SCAN", "starting_structure": "a calculated one from the Open Quantum Materials Database"}, "values": {"sites": {"Ag": {"Vzz_1e21_V_per_m2": -8.81, "asymmetry": 0.2}, "Nb": {"Vzz_1e21_V_per_m2": -7.2, "asymmetry": 0.59, "Vzz_axis": "at 36° to its shortest bond (to O)", "isotope": "93Nb", "quadrupole_coupling_size_MHz": 55.7, "highest_NQR_line_MHz": 9.02}, "P": {"Vzz_1e21_V_per_m2": -1.88, "asymmetry": 0.44}, "O1": {"Vzz_1e21_V_per_m2": 8.13, "asymmetry": 0.32, "isotope": "17O", "quadrupole_coupling_size_MHz": 5.03, "highest_NQR_line_MHz": 1.48}, "O2": {"Vzz_1e21_V_per_m2": 8.41, "asymmetry": 0.29, "isotope": "17O", "quadrupole_coupling_size_MHz": 5.21, "highest_NQR_line_MHz": 1.54}, "O3": {"Vzz_1e21_V_per_m2": -3.81, "asymmetry": 0.89, "isotope": "17O", "quadrupole_coupling_size_MHz": 2.36, "highest_NQR_line_MHz": 0.634}, "O4": {"Vzz_1e21_V_per_m2": -2.03, "asymmetry": 0.87, "isotope": "17O", "quadrupole_coupling_size_MHz": 1.26, "highest_NQR_line_MHz": 0.339}, "O5": {"Vzz_1e21_V_per_m2": 9.4, "asymmetry": 0.35, "isotope": "17O", "quadrupole_coupling_size_MHz": 5.82, "highest_NQR_line_MHz": 1.71}}}, "ground_state": {"method": "r²SCAN", "program": "dft", "energy_above_hull_meV_per_atom": 26, "magnetic_order": "none"}, "notes_on_the_results": {"notes": ["By Löwdin's projections, Nb's d orbitals hold 3.06 electrons, and dxy + dx²−y² − (dxz + dyz)/2 − dz² is −0.19, with z along the axis of Vzz. These counts move charge from anions to cations, so they compare only between sites with like neighbours, and to about 0.03 electron. A positive imbalance makes Vzz more positive, but uneven p orbitals, which aren't counted, often outweigh it.", "Where the asymmetry is near 1, Vzz's sign and axis say little."]}, "run_times": {"this_property": ["r²SCAN single point with electric field gradients (20 atoms, 144 k-points): 11 s on 16 vCPUs (AMD EPYC).", "r²SCAN single point (20 atoms, 144 k-points): 12 s on 16 vCPUs (AMD EPYC).", "Together these used 6.1 vCPU-minutes."]}}